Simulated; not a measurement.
{"formula": "BaFeH2P3O11", "space_group": "P1", "property": "band gap", "method": {"name": "HSE06, without phonons or spin–orbit coupling", "program": "dft", "known_error": "In our tests on 44 magnetic insulators of 3d metals, HSE06 missed the measured gap, mostly an edge of absorption, by 0.7 eV on average, and was usually too wide."}, "notes": ["The least direct gap is taken within one spin.", "Excitations within a partly filled d shell can absorb light far below this gap.", "Coordinates of k are in the reciprocal axes of the conventional cell.", "The remaining notes are on the crystal's structure and ground state.", "r²SCAN+U can choose the wrong magnetic order, or give one to a crystal that really has none."], "structure": {"cell": {"a": 6.89, "b": 7.667, "c": 8.702, "alpha": 106.69, "beta": 101.46, "gamma": 96.43}, "sites": [["Ba", "1a", 0.0057, 0.0063, -0.0015], ["Ba", "1a", 0.3317, 0.6556, 0.3201], ["Fe", "1a", 0.1644, 0.3294, 0.658], ["Fe", "1a", 0.6706, 0.3324, 0.165], ["H", "1a", 0.0146, 0.8863, 0.4987], ["H", "1a", 0.323, 0.7731, 0.8212], ["H", "1a", 0.6551, 0.8409, 0.6615], ["H", "1a", 0.6663, 0.8251, 0.147], ["P", "1a", 0.376, 0.1834, 0.359], ["P", "1a", 0.4513, 0.0313, 0.7866], ["P", "1a", 0.569, 0.5723, 0.9302], ["P", "1a", 0.7637, 0.0817, 0.3884], ["P", "1a", 0.8847, 0.634, 0.5392], ["P", "1a", 0.9602, 0.4771, 0.9617], ["O", "1a", 0.0016, 0.5008, 0.5979], ["O", "1a", 0.0416, 0.3256, 0.8515], ["O", "1a", 0.0416, 0.7593, 0.484], ["O", "1a", 0.0831, 0.6675, 0.0149], ["O", "1a", 0.2519, 0.9932, 0.3043], ["O", "1a", 0.2937, 0.3343, 0.4693], ["O", "1a", 0.2971, 0.9009, 0.8382], ["O", "1a", 0.3334, 0.1608, 0.725], ["O", "1a", 0.3902, 0.5553, 0.7919], ["O", "1a", 0.4056, 0.2404, 0.2068], ["O", "1a", 0.5195, 0.9013, 0.6428], ["O", "1a", 0.5176, 0.4898, 0.0596], ["O", "1a", 0.5997, 0.1865, 0.4642], ["O", "1a", 0.6273, 0.1275, 0.9349], ["O", "1a", 0.6668, 0.7787, 0.0155], ["O", "1a", 0.6665, 0.8792, 0.305], ["O", "1a", 0.7111, 0.5336, 0.3873], ["O", "1a", 0.7356, 0.474, 0.8558], ["O", "1a", 0.8155, 0.7639, 0.6781], ["O", "1a", 0.8174, 0.1679, 0.2604], ["O", "1a", 0.9306, 0.4216, 0.1143], ["O", "1a", 0.9449, 0.1048, 0.528]], "relaxed_in": "r²SCAN+U (U = 2.5 eV on Fe)", "starting_structure": "a calculated one from the Materials Project"}, "values": {"band_gap_eV": 3.95, "gap_type": "indirect, but nearly direct", "valence_top_at": "zone-boundary point k = (0.5, −0.5, 0)", "conduction_bottom_at": "zone-boundary point k = (0, 0.5, 0)", "least_direct_gap_eV": 3.96, "least_direct_gap_at": "zone-boundary point k = (0.5, −0.5, 0)", "sizes_of_the_largest_moments_within_atomic_spheres_μB": {"Fe": 4.09}}, "ground_state": {"method": "r²SCAN+U", "program": "dft", "energy_above_hull_meV_per_atom": 0, "band_gap_eV": 2.82, "magnetic_order": "ferrimagnetic"}, "notes_on_the_results": {"notes": ["Both edges belong to the spin of the positive moments.", "The remaining notes are on the crystal's structure and ground state.", "Its opposed Fe moments are equal, as in an antiferromagnet, and it counts as ferrimagnetic only because no symmetry relates their sites."]}, "run_times": {"this_property": ["HSE06 single point with band energies (36 atoms, 18 k-points, bands at 6 k-points, spin-polarised): 97 s on 16 vCPUs (Intel Xeon)."]}}